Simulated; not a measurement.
{"formula": "CaPd2F11", "space_group": "I4/mcm", "property": "surface energy and work function", "of": {"face": "(1 1 2)", "termination": "F, with 2 F at 0.10 Å, 2 F at 0.55 Å and Pd at 1.16 Å beneath it as cut"}, "method": {"name": "r²SCAN on a slab", "program": "dft", "known_error": "In our r²SCAN tests on four faces of Fe and Ni, work functions were 0.25 to 1.0 eV too low, and Fe's mean surface energy matched measurement; other magnets' are untested."}, "notes": ["The slab was started in the crystal's magnetic order, and no other was tried at the face.", "The surface stress is rough: in our test on one face of a metal, it went from 0.8 to 1.9 N/m with the mesh and the thickness.", "The cut isn't flat, but goes round some atoms.", "The cut breaks 8.0 Ca–F (2.38 Å) bonds per nm², for the two new faces together.", "The slab is bare and stoichiometric. A learned potential (PET-OMat) chose its cut and starting positions, from which r²SCAN relaxed it. A reconstruction may have been missed, and no other thickness was tried.", "The remaining notes are on the crystal's structure and ground state.", "Without a U, r²SCAN can turn an insulating oxide or halide with moments into a metal.", "r²SCAN can give a metal moments that are too large, or that the real one lacks, and can choose the wrong order."], "caution": "Some of these results are doubtful; see the notes after them.", "values": {"surface_energy_J_per_m2": 0.2, "work_function_eV": 9.31, "tensile_surface_stress_averaged_over_directions_N_per_m": 1.1, "outer_atoms_move_out_from_slab_middle_A": {"F": 0.32}}, "structure": {"cell": {"a": 8.757, "c": 10.24}, "sites": [["Ca", "4a", 0, 0, 0.25], ["Pd", "8h", 0.162, 0.662, 0], ["F", "4d", 0, 0.5, 0], ["F", "8h", 0.309, 0.809, 0], ["F", "32m", 0.0568, 0.2261, 0.3692]], "relaxed_in": "r²SCAN", "starting_structure": "a calculated one from the Alexandria database", "slab": {"atoms": 84, "thickness_A": 11.8, "surface_cell": {"a": 8.03, "b": 12.38, "gamma": 90.0}}}, "ground_state": {"method": "r²SCAN", "program": "dft", "energy_above_hull_meV_per_atom": 31, "magnetic_order": "ferromagnetic", "kind_of_order_is_decided_in_this_method": false}, "notes_on_the_results": {"notes": ["The work function lies outside the usual range, so it may be wrong.", "The atoms of so soft a crystal can stay where the learned potential left them, with forces under the limit, so the outer atoms' moves are unsure.", "The remaining notes are on the crystal's structure and ground state.", "The magnetic order is undecided, since the lowest states are too close to rank with confidence.", "The ground state's Fermi level lies about 0.2 eV below a gap of about 1.6 eV, with 2 holes between them for every 28 atoms."]}, "run_times": {"this_property": ["The learned potential PET-OMat, first guess at the structure, which DFT may not use (28 atoms): 11 s on 4 vCPUs (Intel Xeon).", "The learned potential PET-OMat, screening and relaxations of candidate slabs, 4 runs: from 3.9 min (at most 96 atoms, 1 face) to 8.8 min (at most 96 atoms, 6 faces) on 16 vCPUs, summing to 26 min.", "r²SCAN relaxation in a fixed cell, 4 runs (spin-polarised, cell with vacuum): from 3.0 min (84 atoms, 20 k-points, 5 steps) to 12 min (84 atoms, 20 k-points, 7 steps) on 16 vCPUs (Intel Xeon), summing to 25 min.", "r²SCAN single point, 7 runs (spin-polarised): from 2.9 min (28 atoms, 595 k-points) to 12 min (84 atoms, 42 k-points, cell with vacuum) on 16 vCPUs (Intel Xeon), summing to 38 min.", "Together these used 24 vCPU-hours.", "These runs were for 4 cuts of its faces together."]}}